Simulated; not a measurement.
{"film": "amorphous Ga–Zn oxide (Ga:Zn = 1:5)", "defect": "one H in an oxygen vacancy", "method": "Plane-wave PAW DFT in VASP 6.6.1, with the potentials In_d, Ga_d_GW, Zn, O and H, at 450 eV, in a periodic amorphous cell of about 72 metal atoms, made self-consistent at the one k-point (¼, ¼, ¼). Each run begins with a rough one in PBEsol, which in a charged cell gives a BRMIX warning, as it starts from neutral atoms. Every run is a single point at a structure that r²SCAN relaxed in our DFT code, in a cell that a learned potential had quenched. A defect's structure is a minimum from a search about one site. It needn't be the lowest there, nor its charge the stable one. The cell has one defect for about 100 O, and a uniform background cancels any charge. Its O are matched to the perfect film's by the least movement, which also names any vacant site, and a distance from the defect is from the nearest of that site and its H. r²SCAN and LAK are meta-GGAs, and HSE06 is a screened hybrid. A shift is a core electron's binding energy, as XPS sees it, less its element's mean in the perfect cell. An initial-state shift has no hole, and is that of the depth of r²SCAN's 1s level, for the metals too. A shift with the hole comes from the cost in total energy of taking an electron from one atom's O 1s, In 3d, Ga 2p or Zn 2p shell and out of the cell, while the valence electrons relax, without spin, and the atoms and the other core electrons are held. That cost less the 1s level's depth is set against its mean over eight O, or two atoms of that metal, drawn at random from the perfect cell, and the difference is added to the initial-state shift. A defect's cell is aligned with the perfect one on the levels of the half of the atoms that lie furthest from the defect. The atoms described are any hydroxyl's O, the nearest metal to any H on metal and, where electrons are trapped, the nearby metal or pair of metals whose spheres gain most s electrons in r²SCAN. Beside an H, those must also match the metals that hold the electrons in our DFT code. If that leaves no O or no metal, the most changed one is added, which is that within 4 Å whose 1s level the defect moves most, up or down. In, Ga and Zn count as bonded to O within 2.65, 2.35 and 2.5 Å, and to H within 2.45, 2.2 and 2.25, and H to O within 1.3.", "film's_making": "The film is modelled by 7 cubic, periodic and stoichiometric cells of 150 atoms, with no surface and no hydrogen of their own. A learned potential cooled each from a melt, at 30 K/ps from 1,900 to 700 K, at no pressure. Most compositions were cooled more slowly, but those like this one then tend to crystallise. 1 more of this film's cells was dropped for beginning to crystallise. r²SCAN relaxed the cells to zero pressure, though a cube keeps a shear stress of about 1 GPa, and aged them: it put a vacancy (neutral, and +2) or a proton at each O, or a hydride beside each metal atom, relaxed, undid that and relaxed again, and kept any form that was over 0.04 eV lower with no O–O or metal–metal bond. A wider search can still find lower ones. A sputtered or ALD film isn't made so, and its structure may differ.", "known_errors": "An initial-state shift can have the wrong sign beside a defect: in our first 450 or so defects, r²SCAN's hole added 0.4 to 1.0 eV at a hydroxyl, and took 0.3 to 1.0 eV from a metal with trapped electrons, 0.2 ± 0.1 from a hydride's metal and 0.1 ± 0.2 from an O beside a vacancy. Beside a charged defect that was alone, with no free carriers, the shifts would be roughly 0.2 eV higher for each positive charge and lower for each negative one, which can be 100% of them, and that isn't added. The few drawn atoms leave the zero of the shifts with a hole unsure by about 0.04 eV, or 8% of a shift of 0.5 eV. In five defects' cells, a cutoff of 600 eV or four k-points moved r²SCAN's shifts by at most 0.01 eV, or 2% of their mean size. Between gases, such shifts were within about 5% of those of PySCF with all electrons, though each metal had only two or three gases. No larger cell was tried, and no second code has repeated a film.", "lab_check": "Against hydroxyls' measured O 1s shifts in eight crystalline hydroxides and oxyhydroxides, r²SCAN's were 14% (0.16 eV) off on average, mostly too small, which passes our bar of 25%. LAK's and HSE06's were 12% off. In amorphous InGaZnO₄, ZnGa₂O₄ and ZnAl₂O₄, seven separations of O 1s from a metal's line, less the same in that metal's own oxide, were 92% (0.23 eV) off in r²SCAN, which misses that bar, though the sources themselves scatter by 0.1 to 0.3 eV. The shifts of metal–metal bonds in GaSe and InSe had the right sign and were 33% too small, but are too few for a test. No shift at a vacancy or a hydride was checked.", "series": "XPS shifts: single H atoms in oxygen vacancies in amorphous Ga–Zn oxide (Ga:Zn = 1:5)", "cell": {"name": "cell 5, site 117", "atoms_with_no_defect": "Ga12 Zn60 O78", "side_Å": 12.34, "film's_density_g/cm³": 5.27}, "charge": "−1", "hydrogen_is": "H on metal", "metals_about_the_vacant_site_in_the_perfect_film": "Zn4", "atoms_within_4_Å_of_the_defect_or_described_below,_by_their_numbers_in_this_cell,_xyz_in_Å": "the vacant site: -0.34 0.68 1.15; H 149: 0.00 0.00 0.00; Zn 56: -1.14 1.73 0.31; Zn 52: -0.13 -1.52 0.63; Zn 44: 1.53 0.70 0.25; Zn 19: -0.85 1.32 2.73; O 82: -1.74 -1.93 -0.44; O 72: 1.14 2.22 -0.87; O 79: 2.61 -0.81 -0.19; O 137: 2.18 1.47 1.90; O 94: -2.73 0.93 -0.58; Zn 60: 1.21 3.16 2.09; Zn 58: -3.33 1.30 1.63; Zn 47: -2.51 -0.67 -1.71; O 117: -0.54 0.09 4.23; Ga 0: 2.02 -2.06 -1.41; O 134: 0.59 -2.22 2.30; O 113: 0.85 -3.12 -0.41; O 140: -1.46 3.56 -0.31; O 122: 0.01 3.02 3.65; Zn 53: 0.95 -1.07 3.82; O 95: -2.16 -1.86 2.62; O 83: 1.22 -1.58 -2.98; O 109: -2.76 2.15 3.38; Zn 39: -3.11 -1.68 1.01; Zn 51: -1.03 -3.77 -0.82", "about_this_form": ["In r²SCAN this form's highest filled level lies over the conduction edge or within 0.3 eV of it, so in a larger cell the band may take its electrons.", "Its H is bonded as at charge +1, and metals nearby trap the two further electrons. Except in Ga-rich films with no In, such forms nearly always lie over their site's form at +1 in HSE06, even with the Fermi level at the conduction edge."], "atoms": [{"line": "O 1s of atom 95", "is": "the most changed O within 4 Å", "neighbours_(and_how_many_O_each_metal_has)": "Zn at 1.84 Å (4 O), Zn at 1.88 Å (4 O), Zn at 1.89 Å (4 O)", "from_the_defect_Å": 3.46, "in_the_perfect_film": "Zn at 1.86 Å (4 O), Zn at 1.93 Å (4 O), Zn at 1.96 Å (4 O), Zn at 2.16 Å (4 O)", "moved_from_there_Å": 0.16, "initial-state_shift_in_r²SCAN_eV": -0.7, "of_which_the_change_from_the_perfect_film_eV": -0.61, "shift_with_the_hole_eV": {"r²SCAN": -0.73, "LAK": -0.73, "HSE06": -0.79}}, {"line": "Zn 2p of atom 52", "is": "the nearest metal to an H on metal", "neighbours": "O at 1.96, 1.97 and 2.15 Å; H at 1.65 Å; nearest metal Zn at 2.80 Å", "from_the_defect_Å": 1.65, "in_the_perfect_film": "O at 1.95, 1.96, 1.97 and 2.16 Å; nearest metal Zn at 2.74 Å", "moved_from_there_Å": 0.68, "initial-state_shift_in_r²SCAN_eV": 0.64, "of_which_the_change_from_the_perfect_film_eV": 0.5, "shift_with_the_hole_eV": {"r²SCAN": 0.3, "LAK": 0.3, "HSE06": 0.28}}, {"line": "Zn 2p of atom 19", "is": "a metal with a share of the trapped electrons", "neighbours": "O at 1.97, 2.12 and 2.18 Å; nearest metal Zn at 2.46 Å", "from_the_defect_Å": 1.78, "in_the_perfect_film": "O at 1.90, 1.93, 1.99 and 2.12 Å; nearest metal Zn at 2.87 Å", "moved_from_there_Å": 0.36, "s_electrons_gained_in_r²SCAN": 0.11, "initial-state_shift_in_r²SCAN_eV": 0.87, "of_which_the_change_from_the_perfect_film_eV": 0.46, "shift_with_the_hole_eV": {"r²SCAN": 0.2, "LAK": 0.2, "HSE06": 0.16}}, {"line": "Zn 2p of atom 56", "is": "a metal with a share of the trapped electrons", "neighbours": "O at 1.96 and 2.00 Å; H at 2.09 Å; nearest metal Zn at 2.46 Å", "from_the_defect_Å": 1.55, "in_the_perfect_film": "O at 1.92, 1.95, 1.99 and 2.07 Å; nearest metal Zn at 2.82 Å", "moved_from_there_Å": 0.71, "s_electrons_gained_in_r²SCAN": 0.08, "initial-state_shift_in_r²SCAN_eV": 0.81, "of_which_the_change_from_the_perfect_film_eV": 0.77, "shift_with_the_hole_eV": {"r²SCAN": 0.04, "LAK": 0.01, "HSE06": 0.0}}], "other_atoms_within_4_Å": {"columns": "the atom (and its neighbours), its distance from the defect in Å, its initial-state shift in r²SCAN, and the change in that from the perfect film, in eV", "rows": ["Zn 44 (3 O and 1 H, was 4 O) 1.70 0.13 0.41", "O 82 (Zn4) 2.63 -0.16 -0.20", "O 72 (GaZn2, was GaZn3) 2.64 -0.53 -0.56", "O 79 (GaZn2) 2.74 -0.35 -0.14", "O 137 (GaZn2) 2.75 -0.18 0.07", "O 94 (Zn4) 2.94 -0.34 -0.37", "Zn 60 (4 O) 3.07 0.25 -0.03", "Zn 58 (4 O) 3.09 0.55 -0.01", "Zn 47 (4 O) 3.11 -0.01 -0.17", "O 117 (Zn4) 3.15 0.41 -0.13", "Ga 0 (4 O) 3.21 -0.27 0.23", "O 134 (Zn4) 3.25 0.05 0.04", "O 113 (GaZn3, was GaZn2) 3.26 -0.01 0.55", "O 140 (Zn4) 3.42 -0.61 -0.05", "O 122 (GaZn3) 3.45 0.24 -0.40", "Zn 53 (3 O) 3.45 0.77 -0.03", "O 83 (GaZn2) 3.59 -0.11 0.13", "O 109 (GaZn3) 3.60 0.23 -0.58", "Zn 39 (4 O) 3.65 -0.23 -0.26", "Zn 51 (4 O) 3.99 -0.04 0.14"]}, "initial-state_shifts_in_r²SCAN_of_the_cell's_77_O": {"mean_change_from_the_perfect_film_of_the_13_within_4_Å_eV": -0.17, "greatest_eV": {"here": 0.86, "at_the_same_sites_in_the_perfect_film": 0.86}, "number_over_+0.8_eV": {"here": 1, "at_the_same_sites_in_the_perfect_film": 2}}, "rough_addition_to_the_shifts_beside_the_defect_if_it_were_alone,_with_no_background_or_free_carriers,_as_a_point_charge_in_the_film's_calculated_static_permittivity_eV": -0.24, "mean_seconds_for_one_hole_on_16_vCPUs,_with_the_last_two_starting_from_r²SCAN's_orbitals": {"the start in PBEsol": 147, "r²SCAN": 202, "LAK": 238, "HSE06": 1866}, "run_times": ["r²SCAN ground state, with core levels and field gradients, in VASP, 2 runs (150 atoms): 395 to 411 s each on 16 vCPUs (AMD EPYC).", "single points with a core hole in r²SCAN, then LAK, then HSE06, in VASP, 4 runs (150 atoms): 2,027 to 2,851 s each on 16 vCPUs (AMD EPYC, Intel Xeon).", "LAK ground state, with core levels and field gradients, in VASP (150 atoms): 405 s on 16 vCPUs (Intel Xeon).", "HSE06 ground state, with core levels and field gradients, in VASP (150 atoms): 3,220 s on 16 vCPUs (AMD EPYC)."]}